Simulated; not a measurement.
{"series": "decomposition of an adsorbed fragment, as the reaction changes (crystal: InAs; face: (110); cover of the other sites: none; site: two bonded surface atoms; group's atom: the anion; other atom's group: CH₃)", "what_changes": "the reaction", "about": "These values are gathered from the members' own records, and the series may have further members that aren't given here. A pair of members is compared in the methods that have both. The methods disagree on it if two put it in opposite orders, each by more than any stated margin, and it's otherwise too close to tell if one is within that margin. Signs are counted likewise. A percentage is null where the mean size is within the margin. Agreement between methods doesn't show that they're right.", "quantities": [{"quantity": "the barrier from the lowest earlier minimum on the surface to the saddle, in eV", "methods_and_checks": ["Plane-wave PAW DFT on slabs in the DFT code, with no zero-point terms. A learned potential proposed the structures, r²SCAN+rVV10 converged them, and any other method is a single point on those. This sort of step missed our check against measurements. Against a barrier that we estimated from the measured lifetime of SiH₃ on Si(001) and an assumed prefactor, with zero-point terms added and the lowest of our mechanisms, r²SCAN+rVV10 was 0.34 eV too low (36% of its size). On the same structures the error was 0.34 eV (37%) in HSE06-D3(BJ), 0.53 eV (56%) in rev-vdW-DF2, 0.40 eV (43%) in RPBE. RPBE has no dispersion term, so can put a state that dispersion binds, as it does a large adsorbed molecule, far too high. The methods' agreement is therefore also counted without it."], "members": [{"member": "Al(CH₃)₂* → AlCH₃* + CH₃*, at two bonded surface atoms (In–CH₃ and As–Al(CH₃)₂)", "note": "Its own record lists a doubt.", "r²SCAN+rVV10": 0.88, "HSE06-D3(BJ)": 0.86, "rev-vdW-DF2": 0.86, "RPBE": 0.84, "ωB97M-V": 0.86}, {"member": "Ga(CH₃)₂* → GaCH₃* + CH₃*, at two bonded surface atoms (In–CH₃ and As–Ga(CH₃)₂)", "r²SCAN+rVV10": 1.0, "HSE06-D3(BJ)": 1.07, "rev-vdW-DF2": 0.97, "RPBE": 0.82, "ωB97M-V": 1.19}, {"member": "In(CH₃)₂* → InCH₃* + CH₃*, at two bonded surface atoms (In–CH₃ and As–In(CH₃)₂)", "note": "Its own record lists a doubt. ", "r²SCAN+rVV10": 0.62, "HSE06-D3(BJ)": 0.69, "rev-vdW-DF2": 0.58, "RPBE": 0.65, "ωB97M-V": 0.75}], "agreement": {"margin": 0.03, "all methods but RPBE": {"on_each_member's_sign": {"agree": 3, "disagree": 0}, "on_each_pair's_order": {"agree": 3, "disagree": 0}}, "all methods": {"on_each_member's_sign": {"agree": 3, "disagree": 0}, "on_each_pair's_order": {"agree": 2, "disagree": 0, "too_close_to_tell": 1}}, "HSE06-D3(BJ) against r²SCAN+rVV10": {"on_each_member's_sign": {"agree": 3, "disagree": 0}, "on_each_pair's_order": {"agree": 3, "disagree": 0}, "mean_difference": 0.04, "mean_absolute_difference_as_percent_of_the_mean_size": 6.4, "mean_absolute_difference_in_changes_between_members_as_percent_of_their_mean_size": 23.7}, "rev-vdW-DF2 against r²SCAN+rVV10": {"on_each_member's_sign": {"agree": 3, "disagree": 0}, "on_each_pair's_order": {"agree": 3, "disagree": 0}, "mean_difference": -0.03, "mean_absolute_difference_as_percent_of_the_mean_size": 3.6, "mean_absolute_difference_in_changes_between_members_as_percent_of_their_mean_size": 5.3}, "ωB97M-V against r²SCAN+rVV10": {"on_each_member's_sign": {"agree": 3, "disagree": 0}, "on_each_pair's_order": {"agree": 3, "disagree": 0}, "mean_difference": 0.1, "mean_absolute_difference_as_percent_of_the_mean_size": 13.6, "mean_absolute_difference_in_changes_between_members_as_percent_of_their_mean_size": 55.3}, "RPBE against r²SCAN+rVV10": {"on_each_member's_sign": {"agree": 3, "disagree": 0}, "on_each_pair's_order": {"agree": 2, "disagree": 0, "too_close_to_tell": 1}, "mean_difference": -0.0633, "mean_absolute_difference_as_percent_of_the_mean_size": 10.0, "mean_absolute_difference_in_changes_between_members_as_percent_of_their_mean_size": 55.3}}}, {"quantity": "the largest rise on the whole way from the reactants to the products, any desorption included, in eV", "methods_and_checks": ["Plane-wave PAW DFT on slabs in the DFT code, with no zero-point terms. A learned potential proposed the structures, r²SCAN+rVV10 converged them, and any other method is a single point on those. This sort of step missed our check against measurements. Against a barrier that we estimated from the measured lifetime of SiH₃ on Si(001) and an assumed prefactor, with zero-point terms added and the lowest of our mechanisms, r²SCAN+rVV10 was 0.34 eV too low (36% of its size). On the same structures the error was 0.34 eV (37%) in HSE06-D3(BJ), 0.53 eV (56%) in rev-vdW-DF2, 0.40 eV (43%) in RPBE. RPBE has no dispersion term, so can put a state that dispersion binds, as it does a large adsorbed molecule, far too high. The methods' agreement is therefore also counted without it."], "members": [{"member": "Al(CH₃)₂* → AlCH₃* + CH₃*, at two bonded surface atoms (In–CH₃ and As–Al(CH₃)₂)", "note": "Its own record lists a doubt.", "r²SCAN+rVV10": 0.88, "HSE06-D3(BJ)": 0.86, "rev-vdW-DF2": 0.86, "RPBE": 0.84, "ωB97M-V": 0.86}, {"member": "Ga(CH₃)₂* → GaCH₃* + CH₃*, at two bonded surface atoms (In–CH₃ and As–Ga(CH₃)₂)", "r²SCAN+rVV10": 1.0, "HSE06-D3(BJ)": 1.07, "rev-vdW-DF2": 0.97, "RPBE": 0.82, "ωB97M-V": 1.19}, {"member": "In(CH₃)₂* → InCH₃* + CH₃*, at two bonded surface atoms (In–CH₃ and As–In(CH₃)₂)", "note": "Its own record lists a doubt. ", "r²SCAN+rVV10": 0.62, "HSE06-D3(BJ)": 0.69, "rev-vdW-DF2": 0.58, "RPBE": 0.65, "ωB97M-V": 0.75}], "agreement": {"margin": 0.03, "all methods but RPBE": {"on_each_member's_sign": {"agree": 3, "disagree": 0}, "on_each_pair's_order": {"agree": 3, "disagree": 0}}, "all methods": {"on_each_member's_sign": {"agree": 3, "disagree": 0}, "on_each_pair's_order": {"agree": 2, "disagree": 0, "too_close_to_tell": 1}}, "HSE06-D3(BJ) against r²SCAN+rVV10": {"on_each_member's_sign": {"agree": 3, "disagree": 0}, "on_each_pair's_order": {"agree": 3, "disagree": 0}, "mean_difference": 0.04, "mean_absolute_difference_as_percent_of_the_mean_size": 6.4, "mean_absolute_difference_in_changes_between_members_as_percent_of_their_mean_size": 23.7}, "rev-vdW-DF2 against r²SCAN+rVV10": {"on_each_member's_sign": {"agree": 3, "disagree": 0}, "on_each_pair's_order": {"agree": 3, "disagree": 0}, "mean_difference": -0.03, "mean_absolute_difference_as_percent_of_the_mean_size": 3.6, "mean_absolute_difference_in_changes_between_members_as_percent_of_their_mean_size": 5.3}, "ωB97M-V against r²SCAN+rVV10": {"on_each_member's_sign": {"agree": 3, "disagree": 0}, "on_each_pair's_order": {"agree": 3, "disagree": 0}, "mean_difference": 0.1, "mean_absolute_difference_as_percent_of_the_mean_size": 13.6, "mean_absolute_difference_in_changes_between_members_as_percent_of_their_mean_size": 55.3}, "RPBE against r²SCAN+rVV10": {"on_each_member's_sign": {"agree": 3, "disagree": 0}, "on_each_pair's_order": {"agree": 2, "disagree": 0, "too_close_to_tell": 1}, "mean_difference": -0.0633, "mean_absolute_difference_as_percent_of_the_mean_size": 10.0, "mean_absolute_difference_in_changes_between_members_as_percent_of_their_mean_size": 55.3}}}]}